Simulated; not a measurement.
{"formula": "Na7Co2O6", "space_group": "Cc", "property": "effective masses", "method": {"name": "r²SCAN+U without spin–orbit coupling or phonons, as the bare bands' conductivity masses, averaged over each edge's carriers at 300 K", "program": "The DFT code and BoltzTraP2 26.3.1"}, "notes": ["A carrier's mass is the harmonic mean over directions.", "The distance to the next band is the least at one k-point, among the states within 0.1 eV of the edge.", "A density-of-states mass is that of one band with both spins which would hold as many carriers.", "The moments are held in their order, which a real crystal may have lost at 300 K. Another order, even of nearly the same energy, can halve or double a heavy mass.", "Values are capped at 50 mₑ. A heavier mass is only rough, and the interpolation's noise can make it far too light.", "These masses can depend strongly on the U, and with the same U two codes differed by a quarter in one of our tests. Real carriers in such a crystal may hop as small polarons, which are left out.", "Coordinates of k are in the reciprocal axes of the conventional cell.", "The remaining notes are on the crystal's structure and ground state.", "In our tests on oxides, the gap in r²SCAN with a U missed measured ones by 0.5 eV on average, and was about as often too wide as too narrow.", "r²SCAN+U can choose the wrong magnetic order, or give one to a crystal that really has none.", "With a U, an order of the d orbitals can distort a crystal far more than it really does."], "caution": "Some of these results are doubtful; see the notes after them.", "structure": {"cell": {"a": 14.459, "b": 5.753, "c": 10.585, "beta": 105.13}, "sites": [["Na", "4a", 0, 0.0324, 0], ["Na", "4a", 0.0499, 0.4597, 0.3904], ["Na", "4a", 0.1027, 0.0993, 0.7853], ["Na", "4a", 0.205, 0.1276, 0.5387], ["Na", "4a", 0.2639, 0.4316, 0.943], ["Na", "4a", 0.3257, 0.1394, 0.3439], ["Na", "4a", 0.4369, 0.0944, 0.0955], ["Co", "4a", 0.143, 0.3868, 0.1564], ["Co", "4a", 0.3893, 0.3858, 0.7317], ["O", "4a", 0.09, 0.3178, 0.6037], ["O", "4a", 0.1438, 0.234, 0.9979], ["O", "4a", 0.1732, 0.264, 0.3207], ["O", "4a", 0.3649, 0.2704, 0.5702], ["O", "4a", 0.3855, 0.2264, 0.8747], ["O", "4a", 0.4376, 0.3318, 0.2693]], "relaxed_in": "r²SCAN+U (U = 2.3 eV on Co)", "starting_structure": "a measured one from the Crystallography Open Database"}, "values": {"electron_mass_mₑ": "over 50", "electron_masses_by_direction_mₑ": {"at 6° from c": "over 50", "along b": "over 50", "at 6° from the normal to the bc plane": "over 50"}, "electron_density_of_states_mass_mₑ": 28, "effective_density_of_conduction_states_at_300_K_per_cm3": 3.6e+21, "conduction_bottom_at": "zone-boundary point k = (1, 0, 0)", "distance_to_the_next_conduction_band_of_its_spin_eV": 0.0, "distance_to_the_conduction_bottom_of_the_other_spin_eV": 0.69, "hole_mass_mₑ": "over 50", "hole_masses_by_direction_mₑ": {"along b": 34, "at 2° from c": "over 50", "at 2° from the normal to the bc plane": "over 50"}, "hole_density_of_states_mass_mₑ": 18, "effective_density_of_valence_states_at_300_K_per_cm3": 1.9e+21, "valence_top_at": "zone-boundary point k = (0.5, 0.5, 0)", "distance_to_the_next_valence_band_of_its_spin_eV": 0.0, "distance_to_the_valence_top_of_the_other_spin_eV": 0.13}, "ground_state": {"method": "r²SCAN+U", "program": "dft", "energy_above_hull_meV_per_atom": 5, "magnetic_order": "ferrimagnetic"}, "notes_on_the_results": {"notes": ["Electrons, whose edge lies at the zone-boundary point k = (1, 0, 0): 180 mₑ at 6° from c, 230 along b and 730 at 6° from the normal to the bc plane, with a harmonic mean of 270. Their density-of-states mass, that of one band with both spins which would hold as many carriers as all their valleys do, is 27.6 mₑ. Two bands of one spin meet at the edge. The other spin's edge lies about 0.69 eV higher.", "Holes, whose edge lies at the zone-boundary point k = (0.5, 0.5, 0): 34.4 mₑ along b, 460 at 2° from c and 1800 at 2° from the normal to the bc plane, with a harmonic mean of 94. Their density-of-states mass, that of one band with both spins which would hold as many carriers as all their valleys do, is 17.7 mₑ. At the edge's own wavevector, the next band of its spin lies 0.02 eV lower. Among the states within 0.1 eV of the edge, that vertical distance falls to zero. The other spin's edge lies about 0.13 eV lower.", "The gap of these bands, 1.18 eV, is well under HSE06's, 2.18, but HSE06 can overstate the gaps of such compounds, so either may be the nearer.", "A check of the slopes at some points suggests that the interpolation makes the electrons about 12% too heavy.", "The remaining notes are on the crystal's structure and ground state.", "The crystal's relaxation began in space group C2/c with 30 atoms in the primitive cell, and didn't keep that symmetry."], "on_the_method": {"known_error": "We have no test on magnets or on bands as narrow as its electrons' and holes', whose masses depend strongly on the functional and the U, and whose real carriers often hop as small polarons."}}, "run_times": {"this_property": ["r²SCAN+U single point with band energies, 5 runs (30 atoms, 108 k-points, spin-polarised): from 53 s (bands at 1 k-point) to 5.0 min (bands at 320 k-points) on 16 vCPUs (AMD EPYC), summing to 13 min.", "BoltzTraP2, band interpolation and Boltzmann transport (30 atoms, 15 bands, 93 irreducible k-points): 5 s on 4 vCPUs (Intel Xeon).", "Together these used 3.5 vCPU-hours."]}}